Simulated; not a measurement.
{"formula": "RbClO4", "space_group": "Pnma", "property": "Seebeck coefficient against doping and temperature", "of": {"carriers": "electrons"}, "method": {"name": "Boltzmann equation at a constant relaxation time, on HSE06's bands with spin–orbit coupling, as our own script fitted them to its levels and r²SCAN's", "program": "The DFT code and BoltzTraP2 26.3.1", "known_error": "In our only tests with gaps over 1 eV in r²SCAN, on three oxides and TiCoSb, whose gaps reach 2.2 eV, it fell short of all 14 measured coefficients, typically by a third. Our checks add no k-points between the lines that a note describes, so a value can occasionally be off by several times what they show, above all where many bands cross near an edge, as in a supercell."}, "notes": ["Each mass is that of one parabolic band with as many electrons and the same conductivity or Seebeck coefficient.", "The values without an axis are for grains of all orientations side by side.", "While one sign of carrier conducts, the coefficient depends on how the relaxation time changes with energy, and not on its length. The second set of values has scattering in proportion to the density of states, which in doped crystals missed measurements by more, nearly always falling short, and sometimes had the wrong sign.", "The highest power factor is sought among the dopings of 10¹⁷ to 10²¹ per cm³ that give the coefficient the carriers' own sign, and leave the Fermi level within 0.5 eV of the gap.", "Doping only moves the Fermi level in the static crystal's bands, which is crude at 10²¹ per cm³. Phonon drag and polarons are left out, and whether the crystal can be so doped or so heated isn't calculated.", "The remaining notes are on the crystal's structure and ground state.", "The gap in r²SCAN is typically 20 to 30% too narrow, by our tests."], "values": {"net_doping_per_cm3": [1e+18, 1e+19, 1e+20, 1e+21], "seebeck_coefficient_microvolt_per_K": {"300 K": [-415, -223, -73, null], "600 K": [-504, -308, -130, null], "900 K": [-556, -359, -173, null]}, "seebeck_coefficient_with_scattering_by_density_of_states_microvolt_per_K": {"300 K": [-371, -183, -48, null], "600 K": [-458, -263, -94, null], "900 K": [-508, -312, -130, null]}, "seebeck_coefficient_by_axis_microvolt_per_K": {"a": {"300 K": [null, null, -73, null], "600 K": [null, -308, -130, null], "900 K": [-556, -359, -173, null]}, "b": {"300 K": [null, null, -73, null], "600 K": [-504, -308, -131, null], "900 K": [-556, -360, -174, null]}, "c": {"300 K": [-415, -223, -73, null], "600 K": [-504, -308, -130, null], "900 K": [-556, -359, -173, null]}}, "conductivity_over_relaxation_time_1e18_per_ohm_m_s": {"300 K": [null, 0.51, 5.0, null], "600 K": [0.051, 0.51, 4.9, null], "900 K": [0.049, 0.49, 4.8, null]}, "conductivity_over_relaxation_time_by_axis_1e18_per_ohm_m_s": {"a": {"300 K": [null, null, 5.0, null], "600 K": [null, 0.5, 4.9, null], "900 K": [0.049, 0.49, 4.7, null]}, "b": {"300 K": [null, null, 5.0, null], "600 K": [0.051, 0.51, 4.9, null], "900 K": [0.05, 0.49, 4.8, null]}, "c": {"300 K": [0.052, 0.52, 5.1, null], "600 K": [0.051, 0.51, 5.0, null], "900 K": [0.05, 0.5, 4.9, null]}}, "fermi_level_above_the_conduction_band_bottom_eV": {"300 K": [-0.06, 0.01, 0.14, null], "600 K": [-0.17, -0.05, 0.12, null], "900 K": [-0.31, -0.12, 0.1, null]}, "conductivity_mass_in_electron_masses": {"300 K": [null, 0.55, 0.56, null], "600 K": [0.56, 0.56, 0.57, null], "900 K": [0.57, 0.57, 0.58, null]}, "seebeck_mass_in_electron_masses": {"300 K": [0.54, 0.54, 0.54, null], "600 K": [0.54, 0.54, 0.54, null], "900 K": [0.54, 0.54, 0.55, null]}, "highest_power_factor_over_relaxation_time_1e10_W_per_m_K2_s": {"300 K": null, "600 K": 8.4, "900 K": 15}, "doping_at_that_power_factor_per_cm3": {"300 K": null, "600 K": 9e+19, "900 K": 2e+20}, "seebeck_coefficient_at_that_power_factor_microvolt_per_K": {"300 K": null, "600 K": -136, "900 K": -136}, "gap_of_these_bands_eV": 7.85}, "structure": {"cell": {"a": 9.263, "b": 5.772, "c": 7.482}, "sites": [["Rb", "4c", 0.182, 0.25, 0.1608], ["Cl", "4c", 0.0685, 0.25, 0.6901], ["O", "4c", 0.1859, 0.25, 0.5623], ["O", "4c", 0.4312, 0.25, 0.9005], ["O", "8d", 0.0799, 0.0455, 0.8028]], "relaxed_in": "r²SCAN", "starting_structure": "a measured one from the Crystallography Open Database"}, "ground_state": {"method": "r²SCAN", "program": "dft", "energy_above_hull_meV_per_atom": 19, "magnetic_order": "none"}, "notes_on_the_results": {"notes": ["The bands are r²SCAN's, corrected by a fit to HSE06's own levels at 36 k-points. Near the edges the fit misses a point that is left out of it by about 1 meV, on average.", "The bands have a gap of 7.85 eV, against a gap of 6.65 eV in r²SCAN with spin–orbit coupling.", "Within 0.3 eV of their bottom, the conduction bands have minima at Γ (one valley).", "The sums count the calculated bands' states within 1.2 eV of the band edges, with BoltzTraP2's limit on the Fermi function's argument (fd._FD_XMAX) set to 60. For the second set, our script finds the mean squared velocity at each energy in bins of 0.005 meV, on up to eight randomly shifted k-meshes.", "BoltzTraP2 interpolated the bands from 226 k-points that symmetry leaves distinct, and misses further points near the edges by about 1 meV. The crystal's lattice planes lie up to 9.3 Å apart, so each k-point near a band edge was put on a line of 12 across the zone, at right angles to those planes. As a check, the sums were repeated with lines of half as many, and with a Fourier series that is smoother from one line to the next, each time with other random shifts. That changes the given tables of Seebeck coefficients and conductivities by 5% or less, with a coefficient's size taken as at least 86 μV/K and at most 500. Any that it changes by over 5%, or doesn't give, is null, as is an axis's coefficient wherever its conductivity is. So is any mass or power factor that rests on one, or itself changes by over 10%, or whose best doping isn't settled.", "A Seebeck coefficient is also null where the Fermi level would lie over 0.5 eV beyond the gap, which wasn't calculated."]}, "run_times": {"this_property": ["r²SCAN+SOC single point with band energies, 5 runs (24 atoms, 24 k-points): from 18 s (bands at 4 k-points) to 53 s (bands at 57 k-points) on 16 vCPUs, summing to 2.5 min.", "Gaussian-process model of a hybrid's correction to the bands, 3 runs: 1 to 2 s each on 4 vCPUs (Intel Xeon), summing to 4 s.", "HSE06+SOC single point with band energies, 3 runs (24 atoms, 12 k-points, light settings): from 57 s (bands at 9 k-points) to 84 s (bands at 12 k-points) on 32 vCPUs (AMD EPYC), summing to 3.4 min.", "r²SCAN+SOC single point with band energies, 2 runs (24 atoms, 24 k-points, bands at 78 k-points): 51 to 86 s each on 16 vCPUs (Intel Xeon).", "BoltzTraP2, band interpolation and Boltzmann transport, 3 runs (24 atoms, 14 bands): from 20 s (226 irreducible k-points) to 23 s (155 irreducible k-points) on 4 vCPUs (AMD EPYC), summing to 65 s.", "BoltzTraP2, band interpolation and search for valleys (24 atoms, 14 bands, 76 irreducible k-points): 3 s on 4 vCPUs (AMD EPYC).", "Together these used 3.2 vCPU-hours."]}}